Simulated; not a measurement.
{"property": "adsorption energy", "adsorbate": "CoCp2", "adsorbate_name": "bis(cyclopentadienyl)cobalt", "adsorbate_formula": "C10H10Co", "surface": "bare bixbyite Y₂O₃(111)", "series": ["Adsorption of the compounds MCp2 on bare bixbyite Y₂O₃(111), changing the central atom M", "Adsorption of CoCp2 on bare oxides, changing the oxide", "Adsorption of CoCp2 on bixbyite Y₂O₃(111), changing how the surface is ended"], "definition": "The energy of the slab with one adsorbate, less those of the relaxed clean slab and the free adsorbate, so that a negative one means binding. It has no zero-point, thermal or spin–orbit term.", "method": "Plane-wave PAW DFT, with a dipole correction and Gaussian smearing of 0.01 eV, extrapolated to none. r²SCAN+rVV10 relaxed the slabs at a cutoff of 570 eV with the Γ point. rev-vdW-DF2, RPBE-D3, HSE06-D3 and ωB97M-V are self-consistent single points on those structures, at 510 eV (570 for ωB97M-V). D3 is the dftd3 library's, with zero damping for RPBE and Becke–Johnson damping for HSE06. The free adsorbate is in a box, at Γ, relaxed from a conformer that the learned potential OrbMol chose. The DFT code's cutoffs are the middle of a smooth edge, and its single points have its search for lower electronic states. Its runs with the adsorbate are spin-polarised, with the total moment held.", "slab": "The slab was cut from the bulk crystal, with 3 trilayers, of which the lowest is held. Its back is bare and relaxed. Its cell has 72 O and 48 Y, and one adsorbate on one side, which is 0.52 per nm².", "search": "The learned potential PET-MAD with D3 and another learned potential proposed poses from 240 starts and 48 further moves. DFT took a few steps in 14 trials, and went on to relax 5. The search was for the whole molecule, and didn't look for its reactions, whose products may lie much lower. The lowest doublet, and that of any product, was also relaxed as a quartet. A further search with PET-MAD, from 80 more starts, let the molecule's ligands slip on its metal, and DFT's trials include its best whole poses. Starts were put in contact, so a barrier may lie between the gas and a structure here.", "known_errors": "Against 25 measured energies of small molecules on bare MgO, TiO₂ and ZnO, r²SCAN+rVV10 passed our check. It missed them by 0.12 eV on average (20% of their mean), always binding too strongly, and changes between like cases by 0.08 eV (23%). The other methods' errors in the energies were 9% in rev-vdW-DF2, 17% in RPBE-D3, 24% in HSE06-D3 and 19% in ωB97M-V. None of those adsorbates had Co, so this case counts as unchecked. In 76 adsorptions of molecules on silicon and, less often, its oxide and nitride, mostly weak ones, the mean differences from our values corrected to CCSD(T) were 8% (0.05 eV) for r²SCAN+rVV10, 10% for rev-vdW-DF2, 12% for ωB97M-V, 15% for RPBE-D3 and 17% for HSE06-D3. In 70 random cases, two searches that were at least as thorough as this one differed by over 0.05 eV in five (by up to 1.2 eV, or about 50%), and in a sixth only one of them found a minimum with the molecule whole. So a lower structure is missed in a few per cent or more. In 25 cases, 1.3 to 2 times the area moved the energy by 0.02 eV on average (1%), and 0.19 at most. In 27 cases on nine crystalline faces, a slab half as thick again moved it by 0.01 eV on average (1%) and 0.08 at most, but on rutile TiO₂(110) the thickness moved it by up to 0.3 eV (12%).", "notes": ["A ligand has slipped or loosened, so that 6 of the molecule's 10 Co–C bonds are still near a normal length."], "doubts": ["Some of these results are doubtful; see the notes after them."], "lower_product_from_another_start": {"about": "So in r²SCAN+rVV10 the whole adsorbate is at best metastable. The barrier to this wasn't calculated and may be high, and other products may lie lower.", "binding": "It is split into C5H5Co (bonded to the surface's O) and C5H5 (bonded to the surface's Y). Within the adsorbate 5 Co–C bonds opened.", "moment_muB": 3.0, "energy_from_the_same_zero_eV": {"r²SCAN+rVV10": -1.53, "rev-vdW-DF2": -0.66, "RPBE-D3": -0.81, "HSE06-D3": -2.15, "ωB97M-V": -2.15}}, "in_r²SCAN+rVV10": {"geometry": {"about": "A bond here is a distance within 0.4 Å of the sum of two covalent radii, or 0.3 Å with H.", "binding": "Its Co is bonded to 1 O of the surface; 3 of its C are each bonded to 1 Y of the surface. Within the adsorbate 4 Co–C bonds opened and 1 Co–H bond formed.", "bonds_to_the_surface": {"adsorbate Co (which had bonds to 10 C) to surface O (which had bonds to 3 Y)": {"ang": [1.84], "bond_index_ICOBI": [0.49]}, "adsorbate C (which had bonds to 2 C, 1 H and 1 Co) to surface Y (which had bonds to 5 O)": {"ang": [2.76, 2.94, 3.03], "bond_index_ICOBI": [0.15, 0.13, 0.08]}}, "height_of_its_lowest_C_over_the_outermost_O_ang": 1.46, "its_most_changed_bonds_free_and_adsorbed_ang": {"Co–C": [[2.109, 4.551], [2.092, 4.343], [2.054, 3.505], [2.065, 3.069]], "C–C": [[1.442, 1.393], [1.436, 1.401], [1.414, 1.44], [1.414, 1.433]], "C–H": [[1.078, 1.124], [1.078, 1.087], [1.079, 1.085], [1.079, 1.084]]}, "largest_move_in_the_slab_but_for_H_ang": {"Y": 0.17}, "shortest_distance_to_its_periodic_images_ang": 6.89}, "parts_of_the_energy_eV": {"straining_the_slab": 0.65, "straining_the_adsorbate": 3.4, "joining_the_two_in_those_shapes": -5.35}, "rVV10's_term_within_the_whole_eV": -0.6, "bader_charges_e": {"net_on_the_adsorbate's_atoms": -0.17, "at_its_closest_bonds_before_and_after": {"adsorbate Co (which had bonds to 10 C)": [0.79, 0.88], "surface O (which had bonds to 3 Y)": [-1.44, -1.36], "adsorbate C (which had bonds to 2 C, 1 H and 1 Co)": [-0.1, -0.18], "surface Y (which had bonds to 5 O)": [2.19, 2.2]}}, "dipole_of_the_free_adsorbate_debye": 0.04, "shift_of_the_vacuum_level_on_adsorption_eV": -0.12, "moments_muB": {"free_adsorbate": 1.0, "clean_slab": 0.0, "slab_with_the_adsorbate": 1.0, "of_which_on_the_adsorbate_by_hirshfeld": 0.97}, "other_relaxed_structures": [{"binding": "2 of its C are each bonded to 1 Y of the surface.", "closest_bonds": ["adsorbate C (which had bonds to 2 C, 1 H and 1 Co) to surface Y (which had bonds to 5 O), 2.92 Å", "adsorbate C (which had bonds to 2 C, 1 H and 1 Co) to surface Y (which had bonds to 5 O), 2.98 Å"], "energy_from_the_same_zero_eV": -1.29}, {"binding": "1 of its H is bonded to 1 Y of the surface.", "closest_bonds": ["adsorbate H (which had bonds to 1 C) to surface Y (which had bonds to 5 O), 2.50 Å"], "energy_from_the_same_zero_eV": -1.09}], "structure": {"about": "In Å, from the slab's nearest atom, with z along the outward normal.", "cell_ang": [[14.966, 0.0, 0.0], [-7.483, 12.961, 0.0], [0.0, 0.0, 29.0]], "adsorbate": ["Co -0.25 -0.23 1.81", "C 0.88 -1.83 2.53", "C -0.15 -1.55 3.45", "C 0.02 -0.18 3.89", "C 1.16 0.36 3.26", "C 1.68 -0.65 2.39", "H 1.01 -2.74 1.97", "H -0.95 -2.20 3.75", "H -0.63 0.34 4.58", "H 1.54 1.36 3.36", "H 2.52 -0.52 1.72", "C -3.50 1.06 1.60", "C -4.73 0.43 1.39", "C -4.51 -0.98 1.38", "C -3.15 -1.21 1.59", "C -2.49 0.05 1.71", "H -3.34 2.11 1.79", "H -5.70 0.90 1.47", "H -5.28 -1.74 1.30", "H -2.66 -2.18 1.69", "H -1.73 0.30 2.50"], "nearest_atoms_of_the_slab": ["O 0.00 0.00 0.00", "O 3.55 -0.02 -0.12", "O 1.55 -3.23 -0.41", "Y -5.76 1.07 -1.09", "O -1.66 -3.34 -0.59", "O -7.68 0.20 -0.57", "Y -1.75 1.23 -0.88", "O -5.43 -1.21 -1.59", "O -1.84 3.39 -0.40", "Y -3.53 -2.35 -1.26", "O -5.91 3.26 -0.58", "Y 1.79 1.07 -0.93", "Y 3.31 -2.00 -1.04", "Y -3.85 4.04 -0.93", "Y -0.11 -1.96 -1.20", "O -3.71 1.80 -1.79", "Y -7.57 -1.84 -1.38", "O -2.05 -0.79 -1.87", "O 1.79 3.10 -0.10"]}}, "orbital_levels_from_the_vacuum_eV": {"about": "A thin slab's edges differ from a thick crystal's, and may be those of either face. An empty level within 1.2 eV of the vacuum is left out.", "r²SCAN+rVV10": {"clean_slab_over_the_whole_zone": {"highest_filled": -5.7, "lowest_empty": -2.19}, "free_adsorbate": {"highest_filled": -3.04, "lowest_empty": -2.17}, "with_the_adsorbate_on_the_mesh": {"highest_filled": -4.52, "lowest_empty": -2.76, "shares_of_those_on_the_adsorbate": [0.86, 0.9]}}, "HSE06": {"clean_slab_over_the_whole_zone": {"highest_filled": -6.37, "lowest_empty": -1.99}, "free_adsorbate": {"highest_filled": -3.93, "lowest_empty": -1.5}, "with_the_adsorbate_on_the_mesh": {"highest_filled": -5.49, "lowest_empty": -2.02, "shares_of_those_on_the_adsorbate": [0.91, 0.9]}}}, "notes_on_the_results": {"doubts": ["It counts as whole, but has 4 Co–C bonds stretched by over 18%, and so has gone part of the way to a reaction."]}, "runs_below": "They are those on the slab with its adsorbate, and any that ran out of memory. The references' had like inputs, and are left out with their warnings. The first steps were stopped after six on purpose, which the DFT code can call a failure.", "run_times": ["relaxations with a learned potential, and not DFT (141 atoms): 44 s on one shared H100.", "search for poses with the learned potential PET-MAD-S 1.6.0 and D3, 2 runs (141 atoms): 1,427 to 1,733 s each on 16 vCPUs (AMD EPYC).", "r²SCAN+rVV10 first steps from several poses in the DFT code, 4 runs (141 atoms): 474 to 861 s each on 16 vCPUs (AMD EPYC, Intel Xeon).", "r²SCAN+rVV10 relaxation, 7 runs (141 atoms): 482 to 1,454 s each on 16 vCPUs (AMD EPYC, Intel Xeon).", "r²SCAN+rVV10 single point, 4 runs (141 atoms): 161 to 700 s each on 16 vCPUs (AMD EPYC, Intel Xeon).", "rev-vdW-DF2 and RPBE single points, 2 runs (141 atoms): 290 to 598 s each on 16 vCPUs (AMD EPYC, Intel Xeon).", "HSE06 single point, 2 runs (141 atoms): 1,164 to 1,349 s each on 16 vCPUs (AMD EPYC).", "run in the DFT code that needed more memory, 2 runs: 626 to 715 s each on 16 vCPUs (AMD EPYC, Intel Xeon).", "ωB97M-V single point, 2 runs (141 atoms): 2,993 to 6,522 s each on 32 vCPUs (AMD EPYC, Intel Xeon)."]}